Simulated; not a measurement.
{"material": "amorphous SiO₂/largely crystalline HfO₂ with an oxide layer of 50% Ba and 50% La", "family": "dipole layers between amorphous silica and largely crystalline hafnia", "design": {"dopant": "Ba", "codopant": "La", "share": 50}, "added_cations_1e14_per_cm2": {"Ba": 3.63, "La": 3.63}, "method": "Learned potentials made this structure. NEP89 quenched the two films, and PET-MAD relaxed them, and then, with every mass set to 25 u, melted the middle of the stack at 5000 K, held it at 3200 K for 4.5 ps, cooled it to 1400 K in 9 ps and then to 100 K, and relaxed it. r²SCAN at 500 eV (PAW, Γ point, dipole correction) then relaxed it for up to 12 steps, towards 0.12 eV/Å. Atoms tagged 0 stayed where the potentials put them, and those tagged 2 moved as one body. The undoped stacks' and crystalline oxides' values were calculated beforehand in the DFT code, with the same PAW files. A threshold shift is the vacuum step of a blank, which is the same stack with a layer of HfO₂, less this stack's.", "check_against_measurements": "This method missed its check: for six elements, differences between mean shifts were 0.32 V off, where 0.25 was allowed and predicting no change gives 0.44. That supports a large change's direction, and not its size. The other quantities are unchecked. No measured shift was compared for Ba.", "limits": "There is no silicon channel, gate metal or fixed charge, and the layer was put at the interface by hand. The potentials have no explicit long-range electrostatics. PET-MAD's energies favour large dipoles more than r²SCAN's do, so it probably exaggerates differences between layers. The slab's free faces can set its gap. The melt's height is fixed by an assumed volume for each oxide, which the added thickness mostly repeats.", "note": "This is one small glass. Its step scatters from glass to glass by 0.6 to 1.2 V, depending on the layer, so only the mean of many is a prediction. A state's shares are as the DFT code divides it among the atoms, and another division would give other shares.", "zero_of_the_shifts": "The blank only adds HfO₂ to HfO₂, which should shift nothing, yet its vacuum step lies 0.26 ± 0.05 V from that of the stack with no layer, for an unknown cause. So the zero of these shifts is unsure by about that much, and those from the blank were mostly more negative than the measured ones.", "threshold_shift_of_all_cells_V": {"mean": -1.017, "standard_error": 0.071, "cells": 128, "mean_from_the_stack_with_no_layer": -0.752}, "r2SCAN": {"vacuum_step_hafnia_less_silica_eV": -0.47, "slab_gap_eV": 4.243, "highest_filled_state_shares": {"O": 0.94, "Si": 0.0, "Hf": 0.05, "Ba": 0.0, "La": 0.01}, "lowest_empty_state_shares": {"O": 0.55, "Si": 0.04, "Hf": 0.19, "Ba": 0.09, "La": 0.13}, "threshold_shift_V": -0.077, "largest_force_left_eV_per_angstrom": 0.072, "dopants": {"Ba": {"effective_coordination_number": 5.35, "oxygen_bond_angstrom": 2.747, "share_of_its_oxygens_on_Si": 0.58, "share_of_its_oxygens_on_Hf": 0.58}, "La": {"effective_coordination_number": 5.89, "oxygen_bond_angstrom": 2.469, "share_of_its_oxygens_on_Si": 0.05, "share_of_its_oxygens_on_Hf": 1.0}}, "Si_O_Si_bridges": 43, "oxygens_on_one_Si": 10, "O_O_bonds": 0}, "structure_from_the_learned_potentials": {"cell_angstrom": [10.5, 10.5, 30.0], "elements": "O O Si Si O O O O O Si O O O Si Si Si O O Si O Si O O Si O Si O Si O O O O O O O Si Si O Si O Si Si Si O O O Si Si O Si O O O O Si O O Si O O O O O O Si O O O O O Si O Hf O O O O Hf Hf Hf O O O O O Hf O Hf O Hf O O O O Hf Hf O O Hf O O O Hf Hf Hf O O O O Hf O O Hf O O Hf Hf O O O O O O O O Hf O Hf O O O O Hf O O O Hf Hf O Hf O O Hf O Ba O Ba O La Ba La O O O O Ba O O La O La O", "tags": "010111000101001111101011001110110110000000100001010000011011101101010011221212221111212121112222121211121222112221121122122111121112122122211212111111111111111111", "positions_angstrom": [[4.548, 9.423, 6.458], [9.822, 3.424, 9.566], [1.286, 8.733, 9.067], [0.536, 2.423, 10.02], [5.25, 0.086, 12.589], [4.015, 1.854, 14.013], [8.358, 1.677, 8.628], [8.595, 7.397, 7.921], [8.01, 4.345, 7.733], [4.275, 5.483, 10.207], [7.079, 8.586, 5.968], [0.272, 1.25, 11.164], [4.397, 6.359, 8.845], [4.321, 5.8, 7.348], [6.765, 0.532, 13.084], [3.944, 1.075, 12.604], [8.932, 8.76, 10.138], [5.099, 0.796, 17.359], [9.229, 5.881, 11.835], [0.946, 1.65, 8.61], [9.367, 7.377, 9.331], [2.76, 8.645, 8.379], [5.951, 1.458, 9.858], [6.537, 7.465, 14.986], [8.089, 6.135, 5.742], [7.242, 4.876, 6.389], [3.96, 2.05, 11.299], [4.602, 2.382, 9.845], [6.575, 8.173, 11.14], [6.336, 0.711, 5.486], [3.9, 8.164, 11.82], [2.776, 5.56, 10.764], [6.229, 2.314, 7.525], [0.336, 5.624, 11.906], [8.039, 8.058, 14.948], [0.662, 1.818, 6.999], [0.393, 9.435, 6.392], [3.767, 2.085, 8.46], [6.037, 2.273, 5.928], [2.039, 2.406, 6.423], [8.977, 3.139, 8.197], [6.831, 1.205, 8.526], [1.133, 10.447, 11.678], [0.237, 0.528, 6.093], [6.647, 10.227, 7.905], [4.456, 2.57, 5.787], [3.451, 2.866, 7.042], [8.056, 8.655, 11.492], [1.895, 8.942, 5.95], [1.748, 4.778, 11.77], [9.952, 2.892, 6.914], [6.951, 3.549, 5.416], [3.434, 4.455, 7.325], [9.718, 8.455, 5.799], [8.378, 7.651, 6.334], [4.848, 3.979, 9.92], [1.495, 3.407, 10.865], [3.227, 8.516, 6.805], [0.356, 9.591, 12.775], [2.333, 4.557, 13.235], [2.52, 0.301, 12.48], [3.613, 6.975, 6.478], [5.748, 7.39, 13.547], [5.895, 8.596, 15.962], [6.135, 9.835, 6.408], [8.847, 6.144, 10.255], [0.512, 7.299, 9.244], [8.91, 7.508, 12.409], [0.296, 9.447, 8.005], [5.799, 5.492, 6.782], [5.316, 7.537, 11.94], [1.484, 9.556, 10.406], [1.45, 0.132, 23.054], [5.285, 8.886, 22.575], [9.411, 9.862, 20.261], [0.081, 0.136, 24.527], [1.369, 7.099, 20.885], [9.287, 1.881, 24.154], [1.449, 7.132, 23.053], [9.287, 8.88, 24.157], [7.075, 2.07, 12.792], [6.48, 3.899, 20.879], [3.855, 7.615, 20.159], [9.609, 10.2, 15.278], [5.33, 7.135, 24.533], [7.419, 5.219, 19.767], [8.142, 0.131, 24.582], [3.878, 1.661, 16.114], [2.562, 1.882, 22.77], [0.247, 5.459, 20.287], [2.251, 2.283, 17.127], [2.83, 10.331, 15.996], [0.082, 7.135, 24.528], [8.141, 3.632, 24.581], [4.034, 8.88, 24.158], [6.698, 7.132, 23.059], [3.896, 6.508, 16.675], [0.034, 5.388, 22.57], [2.226, 8.983, 20.281], [7.81, 1.882, 22.771], [4.585, 3.629, 16.094], [8.216, 1.832, 19.759], [7.722, 9.971, 16.283], [1.449, 3.632, 23.053], [5.488, 8.817, 20.506], [8.141, 7.131, 24.584], [5.33, 0.134, 24.532], [7.81, 5.383, 22.77], [6.916, 0.31, 14.666], [1.948, 3.068, 18.991], [7.812, 8.881, 22.771], [5.33, 3.634, 24.533], [4.034, 5.381, 24.159], [7.207, 4.085, 17.993], [1.353, 3.758, 20.914], [4.035, 1.881, 24.16], [9.831, 8.558, 14.142], [6.738, 7.157, 20.876], [0.035, 8.886, 22.57], [5.284, 5.387, 22.576], [9.056, 8.973, 17.563], [0.081, 3.633, 24.525], [2.889, 3.633, 24.581], [6.538, 10.479, 20.989], [1.428, 4.952, 18.656], [9.866, 1.198, 20.601], [3.843, 3.21, 19.462], [6.699, 0.131, 23.06], [3.988, 10.075, 19.831], [9.101, 6.671, 19.688], [5.626, 5.792, 18.891], [2.89, 0.132, 24.582], [5.354, 5.217, 16.977], [0.034, 1.887, 22.568], [2.563, 8.882, 22.767], [1.352, 0.192, 20.943], [9.286, 5.382, 24.155], [6.698, 3.632, 23.059], [5.283, 1.887, 22.575], [8.864, 2.893, 17.95], [8.407, 4.852, 12.7], [2.889, 7.132, 24.58], [8.41, 8.52, 19.335], [2.562, 5.382, 22.769], [2.981, 8.447, 14.042], [6.509, 8.921, 18.723], [5.546, 4.122, 13.365], [5.292, 5.972, 11.39], [4.16, 8.941, 17.52], [1.602, 5.128, 15.836], [0.641, 0.051, 17.102], [7.917, 9.995, 12.396], [9.906, 3.424, 16.363], [8.201, 1.172, 17.143], [9.274, 4.2, 19.659], [9.32, 2.68, 13.878], [0.707, 7.512, 14.914], [0.236, 1.819, 18.878], [5.821, 1.717, 19.686], [6.515, 5.935, 15.519], [4.05, 5.326, 20.545], [1.78, 9.027, 18.393]]}, "structure_after_r2SCAN": {"cell_angstrom": [10.5, 10.5, 30.0], "elements": "O O Si Si O O O O O Si O O O Si Si Si O O Si O Si O O Si O Si O Si O O O O O O O Si Si O Si O Si Si Si O O O Si Si O Si O O O O Si O O Si O O O O O O Si O O O O O Si O Hf O O O O Hf Hf Hf O O O O O Hf O Hf O Hf O O O O Hf Hf O O Hf O O O Hf Hf Hf O O O O Hf O O Hf O O Hf Hf O O O O O O O O Hf O Hf O O O O Hf O O O Hf Hf O Hf O O Hf O Ba O Ba O La Ba La O O O O Ba O O La O La O", "tags": "010111000101001111101011001110110110000000100001010000011011101101010011221212221111212121112222121211121222112221121122122111121112122122211212111111111111111111", "positions_angstrom": [[4.548, 9.423, 6.458], [9.817, 3.435, 9.556], [1.286, 8.733, 9.067], [0.511, 2.418, 10.018], [5.176, 0.053, 12.438], [3.975, 1.818, 13.931], [8.358, 1.677, 8.628], [8.595, 7.397, 7.921], [8.01, 4.345, 7.733], [4.272, 5.462, 10.188], [7.079, 8.586, 5.968], [0.202, 1.239, 11.134], [4.397, 6.359, 8.845], [4.321, 5.8, 7.348], [6.673, 0.493, 12.986], [3.889, 1.053, 12.523], [8.93, 8.748, 10.12], [4.91, 0.787, 17.239], [9.219, 5.861, 11.805], [0.946, 1.65, 8.61], [9.37, 7.364, 9.328], [2.76, 8.645, 8.379], [5.95, 1.455, 9.852], [6.415, 7.458, 14.901], [8.089, 6.135, 5.742], [7.242, 4.876, 6.389], [3.904, 2.062, 11.248], [4.607, 2.383, 9.83], [6.537, 8.148, 11.03], [6.336, 0.711, 5.486], [3.841, 8.134, 11.677], [2.76, 5.503, 10.702], [6.229, 2.314, 7.525], [0.337, 5.659, 11.87], [7.925, 8.019, 14.907], [0.662, 1.818, 6.999], [0.393, 9.435, 6.392], [3.767, 2.085, 8.46], [6.037, 2.273, 5.928], [2.039, 2.406, 6.423], [8.977, 3.139, 8.197], [6.831, 1.205, 8.526], [1.059, 10.444, 11.659], [0.237, 0.528, 6.093], [6.647, 10.227, 7.905], [4.456, 2.57, 5.787], [3.451, 2.866, 7.042], [8.006, 8.625, 11.436], [1.895, 8.942, 5.95], [1.728, 4.78, 11.746], [9.952, 2.892, 6.914], [6.951, 3.549, 5.416], [3.434, 4.455, 7.325], [9.718, 8.455, 5.799], [8.378, 7.651, 6.334], [4.874, 3.974, 9.888], [1.451, 3.386, 10.894], [3.227, 8.516, 6.805], [0.275, 9.594, 12.746], [2.335, 4.6, 13.206], [2.452, 0.305, 12.435], [3.613, 6.975, 6.478], [5.681, 7.464, 13.442], [5.734, 8.556, 15.878], [6.135, 9.835, 6.408], [8.844, 6.119, 10.224], [0.512, 7.299, 9.244], [8.842, 7.48, 12.369], [0.296, 9.447, 8.005], [5.799, 5.492, 6.782], [5.268, 7.543, 11.844], [1.454, 9.56, 10.398], [1.173, 0.124, 22.891], [5.008, 8.878, 22.412], [9.144, 9.892, 20.15], [-0.196, 0.128, 24.364], [1.144, 7.091, 20.726], [9.01, 1.874, 23.992], [1.172, 7.124, 22.89], [9.01, 8.873, 23.994], [6.998, 2.031, 12.723], [6.222, 3.908, 20.707], [3.614, 7.632, 19.913], [9.434, 10.23, 15.203], [5.053, 7.127, 24.37], [7.162, 5.237, 19.616], [7.864, 0.124, 24.42], [3.692, 1.638, 16.003], [2.284, 1.874, 22.608], [-0.008, 5.466, 20.144], [2.044, 2.251, 16.99], [2.663, 10.312, 15.846], [-0.195, 7.127, 24.365], [7.864, 3.625, 24.419], [3.757, 8.873, 23.995], [6.421, 7.124, 22.896], [3.702, 6.509, 16.464], [-0.243, 5.38, 22.407], [1.983, 8.989, 20.142], [7.532, 1.875, 22.608], [4.406, 3.607, 16.008], [7.968, 1.862, 19.593], [7.506, 9.971, 16.235], [1.172, 3.624, 22.891], [5.237, 8.829, 20.353], [7.864, 7.124, 24.421], [5.053, 0.126, 24.369], [7.533, 5.375, 22.607], [6.749, 0.22, 14.555], [1.687, 3.086, 18.832], [7.535, 8.874, 22.608], [5.053, 3.626, 24.37], [3.756, 5.374, 23.996], [6.993, 4.147, 17.8], [1.06, 3.728, 20.748], [3.757, 1.873, 23.997], [9.692, 8.582, 14.104], [6.487, 7.162, 20.711], [-0.242, 8.879, 22.408], [5.006, 5.379, 22.413], [8.841, 8.991, 17.492], [-0.196, 3.626, 24.363], [2.612, 3.625, 24.419], [6.297, 10.473, 20.836], [1.215, 4.981, 18.525], [9.611, 1.228, 20.446], [3.572, 3.238, 19.312], [6.422, 0.123, 22.897], [3.739, 10.089, 19.709], [8.862, 6.685, 19.577], [5.368, 5.799, 18.737], [2.612, 0.124, 24.419], [5.157, 5.218, 16.83], [-0.243, 1.879, 22.406], [2.286, 8.875, 22.604], [1.094, 0.195, 20.776], [9.009, 5.374, 23.993], [6.421, 3.625, 22.896], [5.006, 1.88, 22.412], [8.626, 2.922, 17.804], [8.426, 4.804, 12.658], [2.611, 7.124, 24.418], [8.157, 8.533, 19.247], [2.285, 5.375, 22.606], [2.862, 8.376, 13.915], [6.276, 8.956, 18.577], [5.492, 4.078, 13.327], [5.275, 5.954, 11.37], [3.925, 8.901, 17.395], [1.387, 5.164, 15.749], [0.474, 0.088, 16.975], [7.851, 9.971, 12.323], [9.746, 3.408, 16.252], [7.953, 1.221, 16.978], [9.024, 4.221, 19.495], [9.231, 2.559, 13.85], [0.575, 7.571, 14.883], [-0.011, 1.83, 18.72], [5.554, 1.727, 19.558], [6.349, 5.91, 15.378], [3.764, 5.353, 20.379], [1.552, 9.028, 18.258]]}, "run_times": ["melt and quench of 2 cells with the learned potential PET-MAD, 64 runs (162 atoms): 1,986 to 5,332 s each on 4 vCPUs (AMD EPYC, Intel Xeon).", "r²SCAN relaxation, 128 runs (162 atoms): 138 to 1,000 s each on 16 vCPUs (AMD EPYC, Intel Xeon).", "HSE06 single point, 4 runs (162 atoms): 457 to 751 s each on 16 vCPUs (AMD EPYC)."]}